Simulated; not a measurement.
{"material": "amorphous SiO₂/largely crystalline HfO₂ with an oxide layer of 50% W and 50% Zr, at 10.9×10¹⁴ cations/cm²", "family": "thinner and thicker dipole layers between amorphous silica and largely crystalline hafnia", "design": {"dopant": "Zr", "codopant": "W", "share": 50, "cations": 12}, "added_cations_1e14_per_cm2": {"W": 5.44, "Zr": 5.44}, "method": "Learned potentials made this structure. NEP89 quenched the two films, and PET-MAD relaxed them, and then, with every mass set to 25 u, melted the middle of the stack at 5000 K, held it at 3200 K for 4.5 ps, cooled it to 1400 K in 9 ps and then to 100 K, and relaxed it. r²SCAN at 500 eV (PAW, Γ point, dipole correction) then relaxed it for up to 12 steps, towards 0.12 eV/Å. Atoms tagged 0 stayed where the potentials put them, and those tagged 2 moved as one body. The undoped stacks' and crystalline oxides' values were calculated beforehand in the DFT code, with the same PAW files. A threshold shift is the vacuum step of a blank, which is the same stack with a layer of HfO₂, less this stack's. The blank's layer has as many cations as this one. What HSE06 adds to the blank is taken from a blank with eight. No cell was tested for whether bonds still join the silica to the hafnia.", "check_against_measurements": "At this dose the method failed its check. With La, Al and Y, mean shifts from the blank were 0.37 V off, where predicting no shift gives 0.29, though the three came out in the measured order. From the stack with no layer, which wasn't the check's zero, they were 0.20 V off. The measured values were interpolated or scaled from other doses, and the other elements and quantities are unchecked at this one. No measured shift was compared for W. No measured shift was compared for Zr.", "limits": "There is no silicon channel, gate metal or fixed charge, and the layer was put at the interface by hand. The potentials have no explicit long-range electrostatics. PET-MAD's energies favour large dipoles more than r²SCAN's do, so it probably exaggerates differences between layers. The slab's free faces can set its gap. The melt's height is fixed by an assumed volume for each oxide, which the added thickness mostly repeats.", "note": "This is one small glass. Its step scatters from glass to glass by 0.6 to 1.2 V, depending on the layer, so only the mean of many is a prediction. A state's shares are as the DFT code divides it among the atoms, and another division would give other shares.", "zero_of_the_shifts": "The blank only adds HfO₂ to HfO₂, which should shift nothing, yet its vacuum step lies 0.41 ± 0.05 V from that of the stack with no layer, for an unknown cause. So the zero of these shifts is unsure by about that much, and those from the blank were mostly more negative than the measured ones. This layer's mean shift is negative from the blank and positive from the stack with no layer, so the calculation doesn't show which way it moves a threshold.", "threshold_shift_of_all_cells_V": {"mean": -0.16, "standard_error": 0.068, "cells": 128, "mean_from_the_stack_with_no_layer": 0.25}, "r2SCAN": {"vacuum_step_hafnia_less_silica_eV": -2.337, "slab_gap_eV": 3.144, "highest_filled_state_shares": {"Si": 0.03, "O": 0.96, "Hf": 0.0, "Zr": 0.01, "W": 0.0}, "lowest_empty_state_shares": {"Si": 0.0, "O": 0.4, "Hf": 0.06, "Zr": 0.04, "W": 0.5}, "threshold_shift_V": 0.833, "largest_force_left_eV_per_angstrom": 0.06, "dopants": {"W": {"effective_coordination_number": 4.15, "oxygen_bond_angstrom": 1.806, "share_of_its_oxygens_on_Si": 0.04, "share_of_its_oxygens_on_Hf": 0.4}, "Zr": {"effective_coordination_number": 4.99, "oxygen_bond_angstrom": 2.052, "share_of_its_oxygens_on_Si": 0.38, "share_of_its_oxygens_on_Hf": 0.24}}, "Si_O_Si_bridges": 42, "oxygens_on_one_Si": 12, "O_O_bonds": 0}, "structure_from_the_learned_potentials": {"cell_angstrom": [10.5, 10.5, 32.0], "elements": "Si O O Si O O Si O O O O O O O O O O O Si Si O Si O O O O Si Si O O Si O O Si Si O Si O Si Si O O O O Si Si O O O O O O O Si Si O O O Si Si Si O O Si O O O Si O O O Si O O O O Hf O O O O Hf O O O O Hf O O O O O O Hf O Hf O O Hf O O O O Hf Hf Hf Hf Hf O Hf Hf Hf Hf O Hf Hf Hf O Hf O O O O Hf O Hf O O O O O O O O O O Hf O O Hf O Hf O O Zr O O W O O O Zr O O O O W Zr O O O O O O O W W O Zr O O O O O W O O O W O O O O Zr Zr O", "tags": "001001101000110110010000100110111011001001111000011011011100100101110101111211211112112222121222212212221121211121221122111221112212122211222112111111111111111111111111111111111111111111", "positions_angstrom": [[9.808, 4.388, 6.23], [6.827, 3.411, 8.024], [7.984, 1.305, 14.596], [0.954, 9.727, 6.678], [6.502, 7.398, 5.682], [4.93, 7.119, 10.117], [3.005, 4.526, 9.499], [2.878, 5.903, 8.586], [8.372, 7.731, 9.986], [0.759, 0.532, 5.692], [5.803, 4.938, 6.234], [9.678, 7.114, 7.685], [5.46, 0.107, 13.614], [4.645, 1.234, 11.479], [9.866, 4.404, 7.845], [2.798, 8.258, 9.247], [9.38, 3.16, 10.036], [4.779, 7.23, 7.519], [6.358, 0.833, 6.666], [8.319, 2.026, 10.482], [8.28, 4.0, 5.836], [10.03, 7.358, 6.122], [0.396, 3.266, 5.737], [7.738, 0.859, 7.564], [6.198, 4.694, 10.385], [0.888, 8.255, 5.996], [6.811, 3.658, 6.427], [0.336, 6.292, 11.75], [3.027, 9.564, 11.401], [4.859, 0.7, 7.382], [10.424, 4.236, 9.379], [3.08, 3.832, 16.581], [6.322, 2.615, 13.147], [3.263, 0.778, 7.816], [5.911, 3.495, 9.354], [3.723, 2.178, 13.714], [3.914, 7.117, 8.862], [10.159, 9.804, 7.7], [5.077, 1.572, 13.012], [6.037, 6.415, 6.877], [4.265, 3.652, 8.843], [1.009, 2.792, 13.725], [6.752, 2.249, 10.12], [1.522, 3.818, 9.402], [6.263, 9.257, 13.198], [0.844, 1.93, 6.542], [7.196, 6.24, 8.035], [6.655, 10.052, 5.684], [10.175, 5.834, 5.556], [3.508, 4.848, 11.031], [9.784, 7.432, 12.254], [2.39, 1.992, 7.105], [0.554, 9.245, 10.528], [3.223, 0.621, 10.986], [7.415, 8.677, 6.079], [7.444, 9.511, 12.142], [10.353, 5.556, 10.354], [3.14, 0.885, 9.409], [9.21, 0.554, 8.211], [8.287, 7.394, 8.454], [2.17, 1.765, 13.369], [6.299, 2.237, 5.821], [8.869, 8.301, 5.434], [2.004, 8.525, 10.641], [10.222, 1.77, 7.742], [8.935, 3.632, 13.784], [8.523, 1.734, 12.052], [7.936, 2.396, 13.42], [7.6, 8.695, 7.721], [8.899, 0.567, 9.824], [2.43, 9.941, 7.346], [0.022, 4.052, 14.012], [6.419, 7.008, 20.674], [4.062, 8.149, 21.52], [2.433, 6.386, 17.048], [6.161, 8.864, 26.554], [6.04, 9.058, 21.387], [2.75, 0.099, 22.77], [2.662, 8.867, 26.556], [8.624, 8.548, 16.774], [9.574, 5.248, 22.926], [7.921, 1.225, 22.394], [6.121, 0.111, 22.903], [4.407, 6.462, 24.552], [8.222, 6.968, 18.821], [0.968, 0.195, 20.86], [4.406, 2.464, 26.128], [9.659, 6.426, 26.513], [0.909, 9.186, 24.743], [2.659, 3.612, 26.566], [2.891, 9.239, 15.984], [6.157, 1.171, 26.499], [10.058, 8.901, 19.306], [2.66, 10.301, 25.023], [0.901, 1.216, 24.543], [6.161, 10.302, 25.026], [4.405, 1.211, 24.542], [7.929, 10.044, 21.155], [9.66, 10.306, 25.029], [9.661, 8.869, 26.561], [7.802, 4.701, 20.969], [4.41, 9.184, 24.737], [7.91, 1.215, 24.547], [4.411, 7.718, 26.133], [0.716, 6.563, 22.459], [9.689, 3.948, 21.3], [0.907, 2.464, 26.133], [4.605, 6.441, 22.425], [6.154, 3.613, 26.556], [9.906, 9.349, 21.271], [7.679, 6.345, 22.315], [5.925, 3.708, 20.29], [7.912, 7.718, 26.134], [6.347, 2.477, 21.914], [6.157, 5.052, 25.032], [2.658, 5.053, 25.038], [1.003, 1.515, 22.441], [5.116, 5.17, 18.392], [0.91, 7.72, 26.138], [9.657, 1.173, 26.504], [6.28, 7.807, 22.935], [0.877, 2.856, 20.948], [6.221, 1.692, 19.16], [9.659, 5.056, 25.039], [7.912, 6.464, 24.551], [6.208, 6.958, 18.488], [9.764, 0.048, 22.907], [8.502, 1.113, 17.438], [7.91, 3.938, 24.746], [7.913, 9.187, 24.741], [9.335, 7.598, 22.043], [2.66, 6.425, 26.509], [4.579, 0.037, 20.802], [2.655, 1.171, 26.494], [0.908, 3.939, 24.751], [6.162, 6.422, 26.504], [2.688, 9.53, 20.926], [9.55, 2.533, 22.71], [4.405, 3.935, 24.741], [7.907, 2.466, 26.133], [9.657, 3.615, 26.565], [4.429, 1.506, 22.307], [2.633, 5.628, 22.736], [0.905, 6.467, 24.555], [9.167, 8.976, 11.222], [4.574, 7.896, 17.596], [6.122, 9.084, 19.213], [9.627, 7.75, 18.008], [3.749, 0.292, 18.276], [5.367, 7.907, 12.991], [0.31, 4.47, 15.535], [6.192, 6.771, 14.644], [6.137, 5.189, 22.98], [0.448, 5.194, 12.932], [0.666, 5.362, 20.922], [6.454, 5.553, 13.21], [2.788, 8.082, 17.421], [5.183, 5.849, 11.588], [6.647, 6.418, 16.605], [1.87, 0.402, 14.237], [4.172, 2.668, 20.582], [1.741, 7.112, 11.46], [2.411, 8.514, 19.131], [9.96, 10.078, 15.204], [1.268, 8.321, 21.761], [1.146, 10.203, 15.8], [8.555, 2.508, 18.55], [4.456, 5.837, 15.201], [7.95, 10.3, 15.794], [0.027, 6.208, 17.842], [2.734, 2.656, 22.654], [6.135, 0.034, 16.872], [2.23, 4.27, 19.025], [4.512, 5.087, 20.924], [5.454, 0.192, 18.511], [5.748, 3.464, 16.149], [8.717, 2.128, 20.324], [0.799, 8.606, 16.967], [4.65, 4.673, 16.603], [10.055, 3.396, 18.232], [7.327, 3.784, 18.519], [2.068, 1.442, 11.788], [1.128, 0.995, 16.9], [2.603, 4.073, 20.923], [1.224, 4.588, 17.354], [7.01, 8.808, 14.637]]}, "structure_after_r2SCAN": {"cell_angstrom": [10.5, 10.5, 32.0], "elements": "Si O O Si O O Si O O O O O O O O O O O Si Si O Si O O O O Si Si O O Si O O Si Si O Si O Si Si O O O O Si Si O O O O O O O Si Si O O O Si Si Si O O Si O O O Si O O O Si O O O O Hf O O O O Hf O O O O Hf O O O O O O Hf O Hf O O Hf O O O O Hf Hf Hf Hf Hf O Hf Hf Hf Hf O Hf Hf Hf O Hf O O O O Hf O Hf O O O O O O O O O O Hf O O Hf O Hf O O Zr O O W O O O Zr O O O O W Zr O O O O O O O W W O Zr O O O O O W O O O W O O O O Zr Zr O", "tags": "001001101000110110010000100110111011001001111000011011011100100101110101111211211112112222121222212212221121211121221122111221112212122211222112111111111111111111111111111111111111111111", "positions_angstrom": [[9.808, 4.388, 6.23], [6.827, 3.411, 8.024], [7.925, 1.18, 14.581], [0.954, 9.727, 6.678], [6.502, 7.398, 5.682], [4.925, 7.116, 10.118], [2.992, 4.518, 9.48], [2.878, 5.903, 8.586], [8.376, 7.724, 9.989], [0.759, 0.532, 5.692], [5.803, 4.938, 6.234], [9.678, 7.114, 7.685], [5.37, 0.027, 13.611], [4.606, 1.213, 11.488], [9.866, 4.404, 7.845], [2.783, 8.24, 9.266], [9.368, 3.15, 10.049], [4.779, 7.23, 7.519], [6.358, 0.833, 6.666], [8.303, 2.013, 10.479], [8.28, 4.0, 5.836], [10.03, 7.358, 6.122], [0.396, 3.266, 5.737], [7.738, 0.859, 7.564], [6.19, 4.684, 10.381], [0.888, 8.255, 5.996], [6.811, 3.658, 6.427], [0.291, 6.274, 11.762], [2.978, 9.555, 11.41], [4.859, 0.7, 7.382], [10.409, 4.227, 9.379], [3.08, 3.882, 16.694], [6.274, 2.536, 13.177], [3.263, 0.778, 7.816], [5.906, 3.485, 9.348], [3.662, 2.099, 13.745], [3.914, 7.117, 8.862], [10.159, 9.804, 7.7], [5.018, 1.51, 13.032], [6.037, 6.415, 6.877], [4.265, 3.652, 8.843], [0.971, 2.765, 13.725], [6.735, 2.236, 10.12], [1.508, 3.814, 9.393], [6.153, 9.171, 13.172], [0.844, 1.93, 6.542], [7.196, 6.24, 8.035], [6.655, 10.052, 5.684], [10.175, 5.834, 5.556], [3.478, 4.835, 11.019], [9.75, 7.427, 12.264], [2.39, 1.992, 7.105], [0.517, 9.211, 10.526], [3.186, 0.606, 10.98], [7.415, 8.677, 6.079], [7.352, 9.43, 12.142], [10.331, 5.544, 10.36], [3.127, 0.882, 9.408], [9.21, 0.554, 8.211], [8.287, 7.394, 8.454], [2.11, 1.719, 13.365], [6.299, 2.237, 5.821], [8.869, 8.301, 5.434], [1.97, 8.498, 10.649], [10.222, 1.77, 7.742], [8.886, 3.541, 13.834], [8.482, 1.695, 12.051], [7.888, 2.312, 13.435], [7.6, 8.695, 7.721], [8.889, 0.562, 9.823], [2.43, 9.941, 7.346], [-0.034, 4.007, 14.022], [6.3, 6.761, 20.668], [3.828, 7.799, 21.559], [2.249, 6.376, 17.021], [5.891, 8.529, 26.622], [5.77, 8.767, 21.449], [2.476, -0.24, 22.861], [2.393, 8.531, 26.624], [8.55, 8.321, 16.602], [9.295, 4.903, 22.984], [7.647, 0.903, 22.481], [5.839, -0.218, 22.975], [4.138, 6.126, 24.62], [8.033, 6.775, 18.619], [0.711, -0.133, 20.941], [4.136, 2.128, 26.196], [9.39, 6.09, 26.581], [0.64, 8.85, 24.811], [2.39, 3.277, 26.633], [2.718, 9.069, 15.909], [5.887, 0.835, 26.567], [9.684, 8.745, 19.336], [2.39, 9.966, 25.09], [0.632, 0.88, 24.611], [5.892, 9.966, 25.094], [4.136, 0.875, 24.61], [7.668, 9.757, 21.248], [9.391, 9.97, 25.097], [9.391, 8.533, 26.628], [7.528, 4.37, 20.985], [4.141, 8.848, 24.805], [7.64, 0.879, 24.614], [4.142, 7.382, 26.2], [0.426, 6.226, 22.52], [9.432, 3.619, 21.337], [0.637, 2.128, 26.201], [4.321, 6.101, 22.503], [5.885, 3.277, 26.623], [9.637, 9.026, 21.334], [7.419, 6.012, 22.356], [5.669, 3.398, 20.24], [7.643, 7.382, 26.201], [6.113, 2.128, 21.91], [5.888, 4.717, 25.1], [2.388, 4.717, 25.106], [0.748, 1.187, 22.504], [5.089, 4.872, 18.505], [0.64, 7.384, 26.206], [9.388, 0.838, 26.571], [6.009, 7.463, 22.957], [0.645, 2.544, 21.018], [5.814, 1.437, 19.139], [9.39, 4.72, 25.107], [7.643, 6.128, 24.618], [6.041, 6.725, 18.592], [9.507, -0.29, 22.978], [8.447, 0.85, 17.418], [7.641, 3.602, 24.814], [7.644, 8.851, 24.808], [9.071, 7.267, 22.102], [2.39, 6.089, 26.577], [4.272, -0.272, 20.869], [2.386, 0.835, 26.562], [0.639, 3.604, 24.819], [5.893, 6.086, 26.571], [2.427, 9.184, 21.022], [9.273, 2.195, 22.737], [4.135, 3.599, 24.808], [7.638, 2.131, 26.2], [9.387, 3.279, 26.633], [4.179, 1.196, 22.349], [2.362, 5.286, 22.796], [0.636, 6.131, 24.623], [9.131, 8.973, 11.239], [4.446, 7.71, 17.645], [5.944, 8.874, 19.296], [9.5, 7.627, 17.947], [3.538, -0.161, 18.15], [5.243, 7.824, 12.959], [0.256, 4.414, 15.552], [6.039, 6.668, 14.616], [5.88, 4.872, 23.05], [0.358, 5.17, 12.952], [0.383, 5.045, 20.984], [6.437, 5.512, 13.196], [2.666, 8.024, 17.45], [5.144, 5.824, 11.565], [6.293, 6.07, 16.62], [1.763, 0.341, 14.197], [3.915, 2.384, 20.651], [1.706, 7.09, 11.48], [2.207, 8.273, 19.191], [9.876, 9.904, 15.11], [0.99, 7.971, 21.804], [1.039, 10.108, 15.75], [8.546, 2.284, 18.489], [4.354, 5.644, 15.082], [7.883, 10.143, 15.749], [-0.044, 6.123, 17.918], [2.481, 2.319, 22.722], [6.047, -0.241, 16.872], [2.041, 4.09, 19.097], [4.296, 4.783, 20.991], [5.249, -0.112, 18.456], [5.676, 3.271, 16.06], [8.579, 1.853, 20.245], [0.651, 8.611, 17.07], [4.735, 4.587, 16.572], [9.987, 3.268, 18.193], [7.204, 3.408, 18.463], [2.033, 1.439, 11.774], [0.988, 0.936, 16.806], [2.356, 3.771, 20.987], [1.181, 4.508, 17.366], [6.87, 8.697, 14.614]]}, "run_times": ["melt and quench of 2 cells with the learned potential PET-MAD, 64 runs (186 atoms): 4,592 to 6,851 s each on 4 vCPUs (AMD EPYC).", "r²SCAN relaxation, 128 runs (186 atoms): 148 to 1,033 s each on 16 vCPUs (AMD EPYC, Intel Xeon).", "HSE06 single point, 4 runs (186 atoms): 611 to 1,264 s each on 16 vCPUs (AMD EPYC, Intel Xeon)."]}